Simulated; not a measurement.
{"formula": "AuCl", "space_group": "I4_1/amd", "property": "point defect", "of": {"defect": "O on Cl's site"}, "method": {"name": "r²SCAN+rVV10 supercell at one k-point, searched from several starting structures in PBEsol, corrected for its size, and set against HSE06's band edges", "program": "VASP 6.6.1, with our DFT code for the band edges and the permittivity, and pydefect 0.10.1 for the correction", "known_error": "Twenty-four acceptors' levels were 0.26 eV from measured ones on average, and mostly too deep; formation energies were 0.5 eV off for Schottky and Frenkel pairs, nearly all in halides, and a like calculation of neutral oxygen vacancies was 0.8 eV off."}, "notes": ["Charges from +1 to −1 were calculated, in a supercell of 48 atoms whose images lie 10.9 Å apart. There, at one mean-value k-point, away from Γ, VASP relaxed nine defect structures with PBEsol, and then, with r²SCAN+rVV10, the best at each charge that the defect held. A relaxation stops, often at its first step in the second functional, once it is predicted to gain under 4 meV more in the first or 8 meV in the second, and that gain is counted. One that runs out of steps may have up to 50 meV left. The size correction (after Kumagai and Oba) uses a static permittivity of 5.6 to 5.7 by axis.", "The remaining notes are on the crystal's structure and ground state.", "In our tests on compounds of Rh, Ir, Pd, Pt or Au with oxygen or a halogen, the gap in r²SCAN+rVV10 was typically 30 to 50% narrower than HSE06's, which may itself be too wide.", "With spin–orbit coupling a gap in r²SCAN+rVV10 is usually too narrow, so it needn't be nearer the real one than the gap without."], "caution": "Some of these results are doubtful; see the notes after them.", "structure": {"origin_choice": 2, "cell": {"a": 6.723, "c": 8.588}, "sites": [["Au", "8c", 0, 0, 0], ["Cl", "8e", 0, 0.25, 0.1844]], "relaxed_in": "r²SCAN+rVV10", "starting_structure": "a calculated one from the Materials Project"}, "values": {"host_band_gap_eV": 2.15, "stable_charges": [0, -1], "transition_levels": [{"charges": "0/-1", "above_valence_band_eV": 0.91, "below_conduction_band_eV": 1.24}], "formation_energy_with_fermi_level_at_valence_band_top_eV": {"+1": 2.66, "0": 1.84, "-1": 2.75}, "formation_energy_with_fermi_level_in_mid_gap_eV": 1.67, "growth_for_these_energies": {"chemical_potentials_from_elements_at_0_K_eV": {"O": -1.1, "Cl": -0.63}, "in_equilibrium_with": ["the phases into which the crystal would decompose, in its place", "elemental Au", "O₂ gas at 1000 K and 1 bar", "solid AuCl₂ from the Materials Project"]}, "unpaired_electrons": {"0": 1, "-1": 0}, "capture_of_a_carrier": {"charge_before": 0, "captures": "electron", "zero_phonon_line_eV": 1.24, "relaxation_energy_eV": 0.1, "mean_phonon_energy_meV": null, "huang_rhys_factor": null, "classical_barrier_to_nonradiative_capture_eV": null, "emission_peak_if_radiative_eV": 1.15, "emission_width_at_300_K_eV": 0.17}}, "ground_state": {"method": "r²SCAN+rVV10", "program": "our DFT code", "energy_above_hull_meV_per_atom": 9, "magnetic_order": "none"}, "notes_on_the_results": {"notes": ["Aligned by the mean electrostatic potential, HSE06's valence-band top lies 0.41 eV below r²SCAN+rVV10's, and its conduction-band bottom 0.01 eV below r²SCAN+rVV10's, whose gap is 1.75 eV with the supercell's settings. These values leave out spin–orbit coupling, which narrows the ground state's gap by 0.36 eV. Unless it is said below, a deep level stays put while those edges move, so its depth changes by that edge's shift.", "At a charge of −1, it has 2 Au at 1.97 Å, where Cl had 2 Au at 2.31 Å. At a charge of 0, with one unpaired electron and 57% of the atoms' spin on one O, it has 2 Au at 1.97 Å, where Cl had 2 Au at 2.31 Å, and lies 0.3 Å off the site.", "By these energies the crystal can't form from Cl₂ at 1000 K and 1 bar (−1.20 eV for Cl), so, of the growths that its competing phases allow, the one that needs the least of that gas is taken, whether or not it is the best. These energies put the crystal 9 meV per atom above its competing phases of other formulas, which is within the functional's error, so it is taken as level with them, which narrows the chemical potentials' range or fixes them.", "At a charge of 0 the defect can capture an electron from the conduction-band bottom, which frees 1.24 eV. The atoms then move, by 3.3 amu^½ Å in mass-weighted distance, and give 0.10 eV to phonons, so the emission peaks at 1.15 eV. Of that relaxation, 0.04 eV is the correction for the cell's size, mostly for the ions' polarisation beyond it. The motion and its forces are only those within the cell. They relax too little within the cell for the phonons' energy to be told from noise, but by a classical estimate the band is 0.17 eV wide at half its height at 300 K. As it came, that energy is 25 meV, for a Huang–Rhys factor of 3.8, which is only for information. The two states' parabolas cross 3.4 eV up, which is the classical barrier to capture without light. Any error in HSE06's gap passes into these energies. With so little relaxation the barrier can't be told from noise either. In our tests in GaN, this method's emission peaks were 0.15 to 0.9 eV too low.", "At a charge of +1, where it isn't stable, the last carriers may be the band's own, which only so small a cell holds near the defect. Only the nearest neighbours are listed, so longer bonds may be left out."]}, "run_times": {"this_property": ["Our DFT code, r²SCAN single point, 2 runs (8 atoms): 6 s (75 k-points) and 8 s (192 k-points) on 4 vCPUs (AMD EPYC).", "Our DFT code, r²SCAN single point with band energies, 2 runs (8 atoms, 75 k-points): 6 s (bands at 3 k-points) and 9 s (bands at 59 k-points) on 4 vCPUs (AMD EPYC).", "Our DFT code, HSE06 single point with band energies (8 atoms, 75 k-points, bands at 1 k-point): 33 s on 16 vCPUs (AMD EPYC).", "Our DFT code, r²SCAN single point with band energies (8 atoms, 5×5×5 k-mesh, bands at 4 k-points): 6 s on 4 vCPUs (AMD EPYC).", "Our DFT code, r²SCAN DFPT Γ-point phonons, permittivity and Born charges with their ground state (8 atoms, 72 k-points, 6×6×6 k-mesh for the density and further k-points of its own for the field's response): 42 s on 16 vCPUs (AMD EPYC).", "pydefect, finite-size charge corrections, 11 runs: 2 to 3 s each on 4 vCPUs, summing to 24 s.", "Its runs, timed or not, include those on the perfect crystal, and any on an element, but not those behind its hull of competing phases."]}}